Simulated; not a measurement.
{"formula": "Y3RhAu", "space_group": "P-1", "property": "Mössbauer parameters", "of": {"nucleus": "197Au"}, "method": {"name": "r²SCAN", "program": "dft", "known_error": "Those of linear gold(I) were 11 to 38% too small, and those of square-planar gold(III) up to 1.9 mm/s off, most of all where the measured one is near zero."}, "notes": ["Spin–orbit coupling is left out, which can move the gradients at and beside Au. In our tests it moved some heavy elements' by next to nothing, and Bi's in Bi₂Se₃ by over half.", "The line was fitted to shifts from −1.47 to +2.45 mm/s, so one outside that range may be further off."], "values": {"sites": {"Au": {"isomer_shift_mm_per_s": null, "quadrupole_splitting_mm_per_s": -0.75, "Vzz_1e21_V_per_m2": -6.59, "asymmetry": 0.69, "Vzz_axis": "at 81° to its shortest bond (to Y)"}}}, "structure": {"cell": {"a": 5.599, "b": 6.601, "c": 7.893, "alpha": 101.73, "beta": 96.78, "gamma": 115.14}, "sites": [["Y", "2i", 0.0293, 0.2104, 0.3297], ["Y", "2i", 0.3089, 0.8507, 0.1496], ["Y", "2i", 0.3498, 0.471, 0.7708], ["Rh", "2i", 0.2318, 0.1704, 0.978], ["Au", "2i", 0.4128, 0.7489, 0.4976]], "relaxed_in": "r²SCAN", "starting_structure": "a calculated one from the Alexandria database"}, "ground_state": {"method": "r²SCAN", "program": "dft", "energy_above_hull_meV_per_atom": 91, "magnetic_order": "none"}, "notes_on_the_results": {"notes": ["The parameters are for atoms at rest. Velocities are for the γ ray of 77.3 keV. The splitting has the sign of eQVzz, for the ground level's tabulated quadrupole moment Q of +547 mb (Stone, IAEA, INDC(NDS)-0833, 2021).", "At Au the isomer shift comes out as +6.35 mm/s.", "By Löwdin's projections in the DFT code, Au's d orbitals hold 9.59 electrons, and dxy + dx²−y² − (dxz + dyz)/2 − dz² is −0.01, with z along the axis of Vzz. These counts move charge from anions to cations, so they compare only between sites with like neighbours, and to about 0.03 electron. A positive imbalance makes Vzz more positive, but uneven p orbitals, which aren't counted, often outweigh it.", "The isomer shift is against a source in Pt, from the density at the nucleus by a straight line that is fitted to the measured shifts of 12 sites. It misses those by nearly a fifth of their range, so the shift isn't given as a value."]}, "run_times": {"this_property": ["r²SCAN single point with electric field gradients (10 atoms, 1,755 k-points): 89 s on 16 vCPUs (Intel Xeon).", "r²SCAN single point with electric field gradients on a coarser k-mesh as a check (10 atoms, 840 k-points): 86 s on 16 vCPUs (Intel Xeon).", "r²SCAN single point (10 atoms, 396 k-points): 63 s on 16 vCPUs (Intel Xeon).", "Together these used 63 vCPU-minutes."]}}